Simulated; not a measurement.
{"fragment": "OOH", "formula": "HO2", "covered_by": "CH2CHCHCH2*, 2 in the cell, or 2.0 a nm²", "face": "Ru(0001)", "about": "Part of a network of reactions for the thermal atomic layer deposition of Ru on itself. The slab was cut from the crystal at rev-vdW-DF2's lattice (a = 2.711, c = 4.276 Å), and is 6.4 Å thick, with its lowest 50% of atoms held. In rev-vdW-DF2's tests of this slab with Cl, CO and an adatom, a finer k-mesh than the energies' moved an energy of adsorption by up to 0.01 eV (0.5%), a wider cell (where the site was the same) by 0.01 eV (0.6%), and more held layers by 0.07 eV (3.3%), where the percentages are of those energies' mean size.", "method": "Plane-wave PAW DFT in our DFT code. rev-vdW-DF2 made the structures and vibrations, from starts that learned potentials proposed, and r²SCAN+rVV10, optB88-vdW and RPBE are single points on those structures. optB88-vdW is close kin to rev-vdW-DF2, so their agreement shows little. RPBE has no dispersion, so it binds large fragments too weakly, to the slab and to each other. A star marks what is adsorbed. Energies are electronic, with no zero-point energy unless they say so. PET-MAD ran with D3 dispersion. The slab is Ru64, with its lowest 32 atoms held, in a cell of 1.02 nm² by 22.5 Å, with a dipole correction. Its k-mesh is 2×2 shifted for structures and 3×3 shifted for energies, which are extrapolated from a Gaussian smearing of 0.2 eV. Each energy had a search for lower electronic states. rev-vdW-DF2's also tested for a magnet, and the other methods have spin only where it found one. In a bond or a structure the slab's atoms are marked (s) and the layer's (l), and z is from the slab's highest atom under the layer alone. Atoms count as bonded within 1.22 times the sum of their covalent radii plus 0.1 Å, and hollows of different stacking aren't told apart. The layer's copies are spectators, and whatever the equation names is added to them. Every structure has that same count, which stay whole on the slab but are arranged anew, and its energy is taken against the layer alone, as its own search arranged it, which needn't be the lowest way. What is added can squeeze the spectators into the rest of a small cell, which can cost more than on a wide face at this coverage. Only a metal atom that is added, bare or in a complex, may bond to spectators, and not if one of its ligands is their like. Any other bond to one counts as another species, and so as another step. Whether such a layer would form, or last at a process's temperature, isn't tested here.", "the_layer_alone_in_rev-vdW-DF2": {"copies_by_their_bonds": {"C to 1 Ru (×2); C to 2 Ru; C to 3 Ru": 2}}, "known_errors": ["Against 9 binding energies of H, O and small molecules on Ru, Rh and Ir, derived from measurements, the mean absolute error was 0.33 eV (29% of the mean size) in rev-vdW-DF2, 0.49 (43%) in r²SCAN+rVV10, 0.33 (29%) in optB88-vdW and 0.29 (25%) in RPBE. In rev-vdW-DF2, all of them were too strong. RPBE's error is mostly that of NH₃ and two alkanes, which it binds too weakly or not at all. In rev-vdW-DF2, 7 differences between them of over 0.2 eV (0.61 on average) were 25% off, and 100% had the right sign. So rev-vdW-DF2 missed our pass mark (0.2 eV and 25%, with differences under 50% off and 85% right in sign). Trends between faces are barely tested. No measured case had a halogen, a precursor or a large ligand, or was on Mo or a compound.", "That check is of clean faces. Among spectators only two values were checked, water's binding among O on Ru and CO's barrier to burning among O on Rh (with 0.44 of a layer, against the measured 0.5), and the mean absolute error was 0.18 eV (20% of the mean size) in rev-vdW-DF2, 0.33 (37%) in r²SCAN+rVV10, 0.18 (21%) in optB88-vdW and 0.27 (30%) in RPBE. These are too few for a pass.", "A lower arrangement may exist. A fragment that is no step's reactant has seldom had such a start.", "Of 161 random states and tops on covered faces, a search twice as long from another seed found one lower by over 0.1 eV for 29 (18%), by 1.12 eV at most, and only a higher one for 25. It found one for 1 of the 2 that had none.", "In 14 random cases with no spin in the narrower cells, VASP's r²SCAN+rVV10 gave the saddles' heights over their two ends within 0.008 eV of this program's on average (1.0% of their mean size), and 0.04 eV at worst."], "search": "The learned potential PET-MAD relaxed 72 starts, and then 32 changes to the lowest. One more had DFT's state on the clean face, held while the spectators settled. Some were set aside, as it broke up (60 starts); a spectator broke up (10 starts). Another learned potential relaxed the lowest again. DFT relaxed 2 of the proposed structures.", "outcome": "No minimum was found in which it and the layer both stay whole, with no bond between them that would count as another species. In rev-vdW-DF2 the lowest of the starts that broke gave OH* + O*.", "run_times": ["a search for a fragment's layers with the learned potential PET-MAD (124 atoms): 1,649 s on 16 vCPUs (AMD EPYC).", "anneals by molecular dynamics, and relaxations with a learned potential, and not DFT (84 atoms): 85 s on one shared H100.", "relaxations with a learned potential, and not DFT, 2 runs (84 to 87 atoms): 1 s each on one shared H100.", "rev-vdW-DF2 relaxation of a slab in our DFT code, 6 runs (84 to 87 atoms): 66 to 689 s each on 16 vCPUs (AMD EPYC, Intel Xeon).", "rev-vdW-DF2 single point on a slab in our DFT code, with a search for lower electronic states, 3 runs (84 atoms): 41 to 842 s each on 16 vCPUs (AMD EPYC, Intel Xeon).", "a search for a fragment's poses with the learned potential PET-MAD (67 atoms): 261 s on 16 vCPUs (AMD EPYC).", "a search for a fragment's poses among spectators with the learned potential PET-MAD (87 atoms): 731 s on 16 vCPUs (Intel Xeon).", "a search for spectators' places around a held fragment with the learned potential PET-MAD (87 atoms): 84 s on 16 vCPUs (Intel Xeon).", "r²SCAN+rVV10 single point on a slab in our DFT code, with a search for lower electronic states (84 atoms): 284 s on 16 vCPUs (Intel Xeon).", "optB88-vdW single point on a slab in our DFT code, with a search for lower electronic states (84 atoms): 76 s on 16 vCPUs (AMD EPYC).", "RPBE single point on a slab in our DFT code, with a search for lower electronic states (84 atoms): 71 s on 16 vCPUs (Intel Xeon)."]}